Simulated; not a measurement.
{"step": "AlI3* → AlI2* + I*", "covered_by": "PF3*, 3 in the cell, or 3.3 a nm²", "face": "CoAl(110)", "about": "Part of a network of reactions for the thermal atomic layer deposition of CoAl on itself. The slab was cut from the crystal at rev-vdW-DF2's lattice (a = 2.839 Å), and is 6.2 Å thick, with its lowest 50% of atoms held and Al and Co outermost. It's the face that NiAl and RhAl have lowest in rev-vdW-DF2, and its surface energy is 5% above that of CoAl's own lowest, (210), at the middle of the film's range of chemical potentials. In rev-vdW-DF2's tests of this slab with Cl, CO and an adatom, a finer k-mesh than the energies' moved an energy of adsorption by up to 0.02 eV (0.8%), a wider cell (where the site was the same) by 0.006 eV (0.3%), and more held layers by 0.04 eV (1.9%), where the percentages are of those energies' mean size. The clean slab has no moment in rev-vdW-DF2, but r²SCAN+rVV10 has a magnetic state that is 41 meV an atom lower, which isn't used.", "method": "Plane-wave PAW DFT in our DFT code. rev-vdW-DF2 made the structures and vibrations, from starts that learned potentials proposed, and r²SCAN+rVV10, optB88-vdW and RPBE are single points on those structures. optB88-vdW is close kin to rev-vdW-DF2, so their agreement shows little. RPBE has no dispersion, so it binds large fragments too weakly, to the slab and to each other. A star marks what is adsorbed. Energies are electronic, with no zero-point energy unless they say so. PET-MAD ran with D3 dispersion. The slab is Al32Co32, with its lowest 32 atoms held, in a cell of 0.91 nm² by 22.5 Å, with a dipole correction. Its k-mesh is 2×2 shifted for structures and 3×3 shifted for energies, which are extrapolated from a Gaussian smearing of 0.2 eV. Each energy had a search for lower electronic states. rev-vdW-DF2's also tested for a magnet, and the other methods have spin only where it found one. In a bond or a structure the slab's atoms are marked (s) and the layer's (l), and z is from the slab's highest atom under the layer alone. Atoms count as bonded within 1.22 times the sum of their covalent radii plus 0.1 Å, and hollows of different stacking aren't told apart. Wavenumbers are with the slab held still, so by the reduced mass the stretch of a bond to one of its atoms is too low, by up to about half where that atom is much the lighter. The layer is held still too, so the stretch of a heavy atom's bond to one of its light atoms can be several times too low. The layer's copies are spectators, and whatever the equation names is added to them. Every structure has that same count, which stay whole on the slab but are arranged anew, and its energy is taken against the layer alone, as its own search arranged it, which needn't be the lowest way. What is added can squeeze the spectators into the rest of a small cell, which can cost more than on a wide face at this coverage. Only a metal atom that is added, bare or in a complex, may bond to spectators, and not if one of its ligands is their like. Any other bond to one counts as another species, and so as another step. Whether such a layer would form, or last at a process's temperature, isn't tested here. Each reactant and product is at its lowest found, in a cell of its own with the whole layer. But AlI3* was sought by landing the free molecule, so a lower form may lie behind a barrier. A path may pass through such a form, and the values still count from the given one.", "the_layer_alone_in_rev-vdW-DF2": {"copies_by_their_bonds": {"P to 1 Co": 3}}, "search": "The learned potential PET-MAD began 18 scans and 40 guesses with the bonds half made, tried tops in 64 further arrangements of the spectators, and refined the lowest. DFT tried 2 of its lowest paths, and a lower one may exist. Moves between sites, of the spectators too, are taken to be faster than the step.", "known_errors": ["Against 15 barriers of small molecules on Ru, Rh, Ir and NiAl, derived from measurements (three are those of functionals that match molecular beams, one of them RPBE), the mean absolute error was 0.41 eV (46% of the mean size) in rev-vdW-DF2, 0.50 (55%) in r²SCAN+rVV10, 0.35 (39%) in optB88-vdW and 0.16 (18%) in RPBE. On average rev-vdW-DF2 put the 7 from the gas 0.56 eV (77%) too low, the 5 splittings on the surface 0.29 eV (31%) too low and the 3 recombinations 0.28 eV (22%) too high. In rev-vdW-DF2, 29 differences between them of over 0.2 eV (0.87 on average) were 58% off, and 86% had the right sign. So rev-vdW-DF2 missed our pass mark (0.2 eV and 25%, with differences under 50% off and 85% right in sign). RPBE met it. Trends between faces are barely tested. No measured case had a halogen, a precursor or a large ligand, or was on Mo or a silicide.", "In all 26 whole reactions that were checked against tabulated enthalpies (of metal halides, carbonyls and RuO₄), all four methods put the way from the gaseous precursor to the film too far uphill, by a mean 1.6 to 1.9 eV a molecule (47% to 57% of the mean size). Their spread doesn't show this error, and how it's shared among the steps is unknown.", "That check is of clean faces. Among spectators only two values were checked, water's binding among O on Ru and CO's barrier to burning among O on Rh (with 0.44 of a layer, against the measured 0.5), and the mean absolute error was 0.18 eV (20% of the mean size) in rev-vdW-DF2, 0.33 (37%) in r²SCAN+rVV10, 0.18 (21%) in optB88-vdW and 0.27 (30%) in RPBE. These are too few for a pass.", "A lower arrangement may exist. A fragment that is no step's reactant has seldom had such a start.", "Of 161 random states and tops on covered faces, a search twice as long from another seed found one lower by over 0.1 eV for 29 (18%), by 1.12 eV at most, and only a higher one for 25. It found one for 1 of the 2 that had none.", "In 14 random cases with no spin in the narrower cells, VASP's r²SCAN+rVV10 gave the saddles' heights over their two ends within 0.008 eV of this program's on average (1.0% of their mean size), and 0.04 eV at worst."], "outcome": "The top is a saddle that was converged on DFT's forces, with a negative curvature along its mode. DFT relaxations from its two sides gave the structures before and after it. Those could stop at 0.05 eV/Å, so either may be a shelf and no true minimum.", "top_above_the_reactants_eV": {"covered": {"r²SCAN+rVV10": 0.2, "optB88-vdW": 0.35, "RPBE": 0.59}, "clean": {"rev-vdW-DF2": 0.13, "r²SCAN+rVV10": 0.19, "optB88-vdW": 0.08, "RPBE": 0.11}}, "top_above_the_free_molecule_eV": {"covered": {"r²SCAN+rVV10": -2.46, "optB88-vdW": -1.83, "RPBE": 0.61, "signs": "differ, but only by RPBE's"}, "clean": {"rev-vdW-DF2": -3.43, "r²SCAN+rVV10": -3.71, "optB88-vdW": -3.27, "RPBE": -1.98}}, "rise_of_the_top_from_the_clean_face_eV": {"r²SCAN+rVV10": 1.25, "optB88-vdW": 1.45, "RPBE": 2.59, "signs": "agree"}, "entrance": "PET-MAD pressed the molecule through the layer onto the slab and lifted it off in several ways, and DFT relaxed only the highest point of the lowest one or two, with the height of its centre held and springs that keep its bonds from stretching far, which can raise it. A point whose layer then moved by over 0.8 Å is passed over, so the easiest way in may be lower. It lay 4.6 Å from the slab, and at -0.30 eV against the free molecule in rev-vdW-DF2. So no clear barrier over the gas was seen, but the potential may hide one further in.", "rates": {"about": "By transition-state theory, at kT/h over the highest in free energy of the top and the two sides, with no tunnelling, diffusion or count of equivalent paths. Where two fragments meet, a constant is per site, and is to be multiplied by both coverages. The adsorbate's atoms vibrate harmonically on a rigid slab, with imaginary modes and those under 50 cm⁻¹ raised to that, which understates the entropy of what is loosely bound. They leave out the layer's own vibrations and the entropy of its arrangements. The products apart have no energy here, so no rise to them is counted.", "°C": [200, 300, 400], "forward": {"rev-vdW-DF2_zero_point_change_to_the_top_eV": -0.01, "rev-vdW-DF2_prefactor_over_the_top_at_300_°C_per_s": "1.9e+12", "log10_rate_constant_per_s": {"rev-vdW-DF2": [9.3, 9.8, 10.2], "r²SCAN+rVV10": [10.2, 10.6, 10.9], "optB88-vdW": [8.6, 9.3, 9.7], "RPBE": [6.1, 7.2, 7.9], "range": [4.1, 3.4, 3.0], "range_without_RPBE": [1.6, 1.3, 1.2]}}, "from_the_gas": {"about": "Of an ideal gas that is trapped at every collision, and then either leaves or takes this step, on 15 sites a nm². It assumes a free way to where the path begins, which may be a ready hole in the layer, so the real chance may be orders of magnitude lower.", "collisions_per_site_and_s_at_10_Pa": [4000.0, 3600.0, 3400.0], "log10_chance_per_collision_if_the_way_in_is_free": {"rev-vdW-DF2": [0.0, 0.0, 0.0], "r²SCAN+rVV10": [0.0, 0.0, 0.0], "optB88-vdW": [0.0, 0.0, 0.0], "RPBE": [-12.8, -11.4, -10.5], "range": [12.8, 11.4, 10.5], "range_without_RPBE": [0.0, 0.0, 0.0]}}}, "in_rev-vdW-DF2": {"apart": {"AlI3*": "Al to 1 Al and 1 Co; I to 1 Co; I to 2 Al and 1 Co"}, "along_the_path": {"before": {"eV_against_the_top_on_the_structures_mesh": -0.21, "parting_Al1–I3_Å": 3.15, "bonded": "Al to 2 Al and 2 Co; I to 2 Al and 2 Co (×2)"}, "top": {"eV_against_the_top_on_the_structures_mesh": 0.0, "parting_Al1–I3_Å": 3.74, "bonded": "Al to 2 Al and 2 Co; I to 1 Al and 1 Co; I to 2 Al and 2 Co"}, "after": {"eV_against_the_top_on_the_structures_mesh": -0.05, "parting_Al1–I3_Å": 4.23, "bonded": "Al to 1 Co; I to 1 Co; I to 2 Al and 2 Co"}}, "at_the_top": {"bonds_to_the_slab_Å": {"Al1–Co(s)": [2.25, 2.96], "Al1–Al(s)": [2.96, 2.97], "I2–Co(s)": [2.59], "I2–Al(s)": [3.16], "I3–Co(s)": [2.56, 2.63], "I3–Al(s)": [2.81, 3.15]}, "own_bonds_Å": {"Al1–I2": 2.83, "Al1–I4": 2.5}, "bader_charge_e": 0.28, "bader_charges_e": {"Al1": 1.57, "I2": -0.35, "I3": -0.3, "I4": -0.64}, "work_function_eV": {"the_layer_alone": 5.49, "with_it": 5.13}, "wavenumbers_cm-1": "33i 35 48 77 82 86 97 108 134 136 154 428", "to_the_nearest_spectators_Å": ["I2–F(l) 3.00", "I2–F(l) 3.09", "I3–F(l) 3.12"]}}, "doubts": ["Some of these results are doubtful; see the notes after them."], "notes_on_the_results": {"doubts": ["In rev-vdW-DF2 2 of 4 starts of AlI3* didn't stay as they were. The lowest of those bonded to a spectator, or changed or pushed off one, 0.48 eV below the given state, which may be short-lived.", "On PET-MAD 92 of 112 starts of AlI3* on the clean face broke up, so it may split as it lands. Its state is only the lowest that stayed whole.", "In AlI3* on the clean face one Al–I bond is 3.16 Å, against another's 2.51, so that ligand has nearly left.", "In AlI3* on the clean face one Al–I bond is 3.16 Å, against another's 2.51, so that ligand has nearly left."]}, "run_times": ["a search for a fragment's layers with the learned potential PET-MAD (96 atoms): 2,030 s on 16 vCPUs (AMD EPYC).", "anneals by molecular dynamics, and relaxations with a learned potential, and not DFT (76 atoms): 91 s on one shared H100.", "relaxations with a learned potential, and not DFT (76 atoms): 1 s on one shared H100.", "rev-vdW-DF2 relaxation of a slab in our DFT code, 5 runs (76 atoms): 34 to 138 s each on 16 vCPUs (AMD EPYC, Intel Xeon).", "rev-vdW-DF2 single point on a slab in our DFT code, with a search for lower electronic states, 3 runs (76 to 80 atoms): 18 to 1,226 s each on 16 vCPUs (AMD EPYC, Intel Xeon).", "a search for a fragment's poses with the learned potential PET-MAD (68 atoms): 641 s on 16 vCPUs (AMD EPYC).", "a search for a step's saddles with the learned potential PET-MAD, 2 runs (68 to 80 atoms): 794 to 947 s each on 16 vCPUs (AMD EPYC).", "a search for a fragment's poses among spectators with the learned potential PET-MAD (80 atoms): 537 s on 16 vCPUs (Intel Xeon).", "rev-vdW-DF2 search for a saddle and its ends in our DFT code, with the learned potential PET-MAD choosing the steps (80 atoms): 528 s on 16 vCPUs (Intel Xeon).", "r²SCAN+rVV10 single point on a slab in our DFT code, with a search for lower electronic states, 2 runs (76 to 80 atoms): 129 to 135 s each on 16 vCPUs (AMD EPYC, Intel Xeon).", "optB88-vdW single point on a slab in our DFT code, with a search for lower electronic states, 2 runs (76 to 80 atoms): 42 to 110 s each on 16 vCPUs (AMD EPYC, Intel Xeon).", "RPBE single point on a slab in our DFT code, with a search for lower electronic states, 2 runs (76 to 80 atoms): 21 to 89 s each on 16 vCPUs (AMD EPYC, Intel Xeon).", "rev-vdW-DF2 force constants of an adsorbate by finite differences in our DFT code (80 atoms): 799 s on 16 vCPUs (Intel Xeon)."]}